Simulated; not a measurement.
{"formula": "Ca3AlN3", "space_group": "P2_1/c", "property": "surface energy and band edges", "of": {"face": "(0 1 0)", "termination": "2 Ca, with Ca at 0.43 Å beneath it as cut"}, "method": {"name": "r²SCAN on a slab, with HSE06 for the band edges that are marked so", "program": "dft", "known_error": "In our tests on ten faces, ionisation energies were on average 0.4 eV off in HSE06 and 0.8 in r²SCAN, and up to 1.1 and 1.7 too low (MgO), and seven faces' affinities 0.3 and 0.4 eV off on average, and up to 0.9 and 1.2; the surface energy is untested."}, "notes": ["The band edges are the crystal's own, and leave out the face's states in the gap.", "The cut breaks 18.0 Ca–N (2.43 to 2.84 Å) and 3.0 Al–N (1.90 Å) bonds per nm², besides 3.0 Ca–N (3.16 Å) contacts, for the two new faces together.", "The slab is bare and stoichiometric. A learned potential (PET-OMat) chose its cut and starting positions, from which r²SCAN relaxed it, with its middle held. A reconstruction may have been missed.", "The remaining notes are on the crystal's structure and ground state.", "The gap in r²SCAN is typically 20 to 30% too narrow, by our tests."], "caution": "Some of these results are doubtful; see the notes after them.", "values": {"surface_energy_J_per_m2": 1.33, "ionisation_energy_eV": 3.13, "electron_affinity_eV": 0.03, "ionisation_energy_hse06_eV": 3.48, "electron_affinity_hse06_eV": -0.17, "gap_at_face_eV": 1.5, "filled_surface_states_above_valence_top_eV": 0.29, "empty_surface_states_below_conduction_bottom_eV": 1.32, "tensile_surface_stress_averaged_over_directions_N_per_m": 0.7, "outer_atoms_move_out_from_slab_middle_A": {"Ca": -0.15}}, "structure": {"cell": {"a": 6.854, "b": 6.099, "c": 9.761, "beta": 93.83}, "sites": [["Ca", "4e", 0.076, 0.1419, 0.1495], ["Ca", "4e", 0.3529, 0.7175, 0.8047], ["Ca", "4e", 0.3729, 0.2069, 0.9238], ["Al", "4e", 0.1601, 0.5904, 0.0601], ["N", "4e", 0.1033, 0.0389, 0.3823], ["N", "4e", 0.2585, 0.6242, 0.5288], ["N", "4e", 0.3397, 0.0685, 0.6762]], "relaxed_in": "r²SCAN", "starting_structure": "a calculated one from the Materials Project", "slab": {"atoms": 84, "thickness_A": 18.3, "surface_cell": {"a": 6.85, "b": 9.76, "gamma": 93.8}}}, "ground_state": {"method": "r²SCAN", "program": "dft", "energy_above_hull_meV_per_atom": 0, "magnetic_order": "none"}, "notes_on_the_results": {"notes": ["Relaxing moves Ca atoms by up to 1.0 Å, so the values are of a face that has rearranged, and may no longer end as it was cut.", "The lowest of the face's empty states lies only 1.35 eV under the vacuum level, and so may reach well outside the face."]}, "run_times": {"this_property": ["The learned potential PET-OMat, first guess at the structure, which DFT may not use (28 atoms): 14 s on 4 vCPUs (Intel Xeon).", "The learned potential PET-OMat, screening and relaxations of candidate slabs, 4 runs: from 2.3 min (at most 128 atoms, 1 face) to 7.2 min (at most 128 atoms, 13 faces) on 16 vCPUs, summing to 16 min.", "r²SCAN relaxation in a fixed cell, 2 runs (56 atoms, cell with vacuum): 59 s (9 k-points, 5 steps) and 96 s (6 k-points, 6 steps) on 4 vCPUs.", "r²SCAN relaxation in a fixed cell, 4 runs (cell with vacuum): from 34 s (56 atoms, 6 k-points, 5 steps) to 63 s (84 atoms, 6 k-points, 5 steps) on 16 vCPUs (AMD EPYC), summing to 3.2 min.", "r²SCAN single point, 8 runs: from 7 s (28 atoms, 75 k-points) to 58 s (84 atoms, 9 k-points, cell with vacuum) on 16 vCPUs, summing to 4.3 min.", "r²SCAN single point, 4 runs: from 17 s (28 atoms, 36 k-points) to 69 s (56 atoms, 4 k-points, cell with vacuum) on 4 vCPUs, summing to 2.5 min.", "r²SCAN single point with band energies, 3 runs (84 atoms, cell with vacuum): from 62 s (15 k-points, bands at 14 k-points) to 2.4 min (9 k-points, bands at 17 k-points) on 16 vCPUs (AMD EPYC), summing to 5.3 min.", "r²SCAN single point with band energies, 2 runs (28 atoms, 18 k-points, bands at 1 k-point): 10 to 11 s each on 4 vCPUs (AMD EPYC).", "HSE06 single point with band energies (28 atoms, 18 k-points, bands at 6 k-points): 51 s on 16 vCPUs (Intel Xeon).", "HSE06 single point, 3 runs (56 atoms, cell with vacuum): from 16 min (4 k-points) to 30 min (6 k-points) on 16 vCPUs (AMD EPYC), summing to 66 min.", "Together these used 26 vCPU-hours.", "These runs were for 3 cuts of its faces together."]}}